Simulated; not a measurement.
{"property": "adsorption energy", "adsorbate": "TiCl4", "adsorbate_name": "titanium tetrachloride", "adsorbate_formula": "Cl4Ti", "surface": "Ru(0001), with a full layer of H in fcc hollows", "series": ["Adsorption of compounds of Ti on Ru(0001), with a full layer of H in fcc hollows, changing the ligands", "Adsorption of the compounds MCl4 on Ru(0001), with a full layer of H in fcc hollows, changing the central atom M", "Adsorption of TiCl4 on Ru(0001), changing how the surface is ended"], "definition": "The energy of the slab with one adsorbate, less those of the relaxed clean slab and the free adsorbate, so that a negative one means binding. It has no zero-point, thermal or spin–orbit term.", "method": "Plane-wave PAW DFT, with a dipole correction and Gaussian smearing of 0.2 eV, extrapolated to none. r²SCAN+rVV10 relaxed the slabs at a cutoff of 570 eV with a shifted 2×2 mesh, and their energies are single points with a shifted 3×3 mesh. rev-vdW-DF2 and vdW-DF2 each relaxed the lowest structure and its references again, with no search of its own (so a looser form may be lower in it) and with the slab scaled to its own lattice, at 510 eV (570 for vdW-DF2). The free adsorbate is in a box, at Γ with 0.01 eV of smearing. The DFT code's cutoffs are the middle of a smooth edge, and its single points have its search for lower electronic states. The slab's runs have no spin, and that with the adsorbate was tested for a magnetic state.", "slab": "The slab was cut from the bulk crystal, with 4 atomic layers. The lowest 2 are held at the bulk's places. Its cell has 64 Ru and 16 H, and one adsorbate on one side, which is 0.99 per nm².", "search": "The learned potential PET-MAD with D3 and another learned potential proposed poses from 208 starts and 48 further moves. DFT took a few steps in 10 trials, and went on to relax 4. The search was for the whole molecule, and didn't look for its reactions, whose products may lie much lower. Starts were put in contact, so a barrier may lie between the gas and a structure here.", "known_errors": "This sort of face wasn't checked against measurements. On others r²SCAN+rVV10 mostly bound small adsorbates too strongly, with mean errors of 23% for atoms, radicals and CO on bare metals, 31% for other molecules there and 41% on bare conducting compounds. Against the RPA on its own structures, on Cu, Ru, Mo and TiN, r²SCAN+rVV10 bound molecules more strongly by 0.42 eV on average (44%, in 38 cases), and atoms and radicals by 0.45 eV (12%, in 17). rev-vdW-DF2 did so by 21% and 13%. In 70 random cases, two searches that were at least as thorough as this one differed by over 0.05 eV in five (by up to 1.2 eV, or about 50%), and in a sixth only one of them found a minimum with the molecule whole. So a lower structure is missed in a few per cent or more. In 25 cases, 1.3 to 2 times the area moved the energy by 0.02 eV on average (1%), and 0.19 at most. On ten metallic faces two more held layers moved CO's and O's energies by 0.06 eV on average (2%), and by 0.13 at most.", "adsorption_energy_eV": {"r²SCAN+rVV10": -0.49, "rev-vdW-DF2": -0.4, "vdW-DF2": -0.41}, "agreement": "The 3 functionals agree on the sign. They span 0.09 eV, or 18% of r²SCAN+rVV10's value.", "in_r²SCAN+rVV10": {"geometry": {"about": "A bond here is a distance within 0.4 Å of the sum of two covalent radii, or 0.3 Å with H.", "binding": "No atom of it is within bonding distance of the surface, and it has no ordinary hydrogen bond.", "pair_that_comes_nearest_to_a_bond_ang": {"adsorbate Cl to surface Ru": 3.85}, "height_of_its_lowest_Cl_over_the_outermost_Ru_ang": 3.82, "its_most_changed_bonds_free_and_adsorbed_ang": {"Ti–Cl": [[2.172, 2.176], [2.172, 2.176], [2.172, 2.176], [2.172, 2.172]]}, "largest_move_in_the_slab_but_for_H_ang": {"Ru": 0.0}, "shortest_distance_to_its_periodic_images_ang": 7.23}, "parts_of_the_energy_eV": {"straining_the_slab": 0.0, "straining_the_adsorbate": 0.0, "joining_the_two_in_those_shapes": -0.49}, "rVV10's_term_within_the_whole_eV": -0.39, "bader_charges_e": {"net_on_the_adsorbate's_atoms": -0.04}, "dipole_of_the_free_adsorbate_debye": 0.0, "work_function_clean_and_covered_eV": [5.08, 5.09], "d_band_centre_of_the_clean_site_from_the_fermi_level_eV": {"Ru": -1.82}, "vibrations": {"about": "Harmonic and unscaled. The slab is fixed. Modes against the surface are rough, and those under 100 cm⁻¹ aren't listed.", "free_per_cm": [505, 502, 502, 384, 133, 133, 133, 113, 113], "adsorbed_per_cm": [504, 492, 491, 377, 135, 134, 127, 114, 114], "change_of_zero_point_energy_on_adsorption_eV": 0.01}, "structure": {"about": "In Å, from the slab's nearest atom, with z along the outward normal.", "cell_ang": [[10.788, 0.0, 0.0], [-5.394, 9.343, 0.0], [0.0, 0.0, 28.0]], "adsorbate": ["Ti 1.29 2.36 3.51", "Cl 1.29 2.36 5.68", "Cl 3.07 3.39 2.79", "Cl -0.49 3.38 2.79", "Cl 1.30 0.30 2.79"], "nearest_atoms_of_the_slab": ["H 0.00 0.00 0.00", "H 2.71 4.69 0.00", "H -1.34 2.33 0.00", "H 0.01 4.69 0.00", "H 2.72 0.00 0.00", "H 4.07 2.33 0.00", "H 1.36 2.34 0.00", "H -2.68 4.67 0.01", "H 1.36 -2.33 0.01", "Ru 2.71 3.12 -1.03", "Ru 1.36 0.78 -1.03", "H 5.40 4.67 0.01", "Ru 0.01 3.12 -1.03"]}}, "as_the_other_functionals_relaxed_it": {"rev-vdW-DF2": {"lattice_longer_by_percent": 0.5, "distance_from_its_Cl_to_Ru_ang": 3.92}, "vdW-DF2": {"lattice_longer_by_percent": 3.6, "distance_from_its_Cl_to_Ru_ang": 4.01}}, "orbital_levels_from_the_vacuum_eV": {"about": "An empty level within 1.2 eV of the vacuum is left out.", "r²SCAN+rVV10": {"free_adsorbate": {"highest_filled": -8.6, "lowest_empty": -4.53}}}, "runs_below": "They are those on the slab with its adsorbate, and any that ran out of memory. The references' had like inputs, and are left out with their warnings. The first steps were stopped after six on purpose, which the DFT code can call a failure.", "run_times": ["relaxations with a learned potential, and not DFT (85 atoms): 13 s on one shared H100.", "search for poses with the learned potential PET-MAD-S 1.6.0 and D3 (85 atoms): 723 s on 16 vCPUs (AMD EPYC).", "r²SCAN+rVV10 first steps from several poses in the DFT code, 3 runs (85 atoms): 596 to 1,530 s each on 8 vCPUs (AMD EPYC, Intel Xeon).", "r²SCAN+rVV10 relaxation, 4 runs (85 atoms): 67 to 127 s each on 8 vCPUs (AMD EPYC).", "r²SCAN+rVV10 forces at displaced structures, for vibrations, in the DFT code (85 atoms): 2,765 s on 8 vCPUs (AMD EPYC).", "r²SCAN+rVV10 single point (85 atoms): 1,111 s on 16 vCPUs (AMD EPYC).", "r²SCAN+rVV10 single point, 3 runs (85 atoms): 508 to 1,060 s each on 8 vCPUs (Intel Xeon).", "rev-vdW-DF2 relaxation (85 atoms): 261 s on 8 vCPUs (AMD EPYC).", "rev-vdW-DF2 single point (85 atoms): 68 s on 8 vCPUs (AMD EPYC).", "vdW-DF2 relaxation (85 atoms): 164 s on 8 vCPUs (AMD EPYC).", "vdW-DF2 single point (85 atoms): 130 s on 8 vCPUs (AMD EPYC)."]}